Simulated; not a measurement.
{"formula": "Sr2InTeSe5", "space_group": "Cmc2_1", "property": "band gap", "method": {"name": "HSE06, without phonons or spin–orbit coupling, but for the values that name the coupling", "program": "dft", "known_error": "In our tests HSE06 closed several narrow gaps, of up to 0.3 eV, and an optical one of 0.75 eV. A zero can also be false where the real crystal has a lower symmetry."}, "notes": ["The calculation keeps the crystal's symmetry, so it could miss a gap that needs orbitals or charges to order, or atoms to pair."], "structure": {"cell": {"a": 4.427, "b": 18.115, "c": 12.673}, "sites": [["Sr", "4a", 0, 0.1054, 0], ["Sr", "4a", 0, 0.1326, 0.3739], ["In", "4a", 0, 0.4349, 0.2505], ["Te", "4a", 0, 0.2201, 0.6514], ["Se", "4a", 0, 0.0473, 0.637], ["Se", "4a", 0, 0.2797, 0.0376], ["Se", "4a", 0, 0.3114, 0.3542], ["Se", "4a", 0, 0.3609, 0.6864], ["Se", "4a", 0, 0.4858, 0.9187]], "relaxed_in": "r²SCAN+rVV10", "starting_structure": "a calculated one from the Alexandria database"}, "values": {"band_gap_eV": 0.0, "band_gap_with_spin_orbit_eV": 0.0}, "ground_state": {"method": "r²SCAN+rVV10", "program": "dft", "energy_above_hull_meV_per_atom": 75, "band_gap_eV": 0.0, "band_gap_with_spin_orbit_eV": 0.0, "magnetic_order": "none"}, "notes_on_the_results": {"notes": ["When HSE06 is made self-consistent with spin–orbit coupling, there is still no gap."]}, "run_times": {"this_property": ["HSE06 single point with band energies (18 atoms, 48 k-points, bands at 4 k-points): 2.7 min on 32 vCPUs (Intel Xeon).", "r²SCAN+SOC single point with band energies (18 atoms, 81 k-points, with a search for the band edges over many further k-points): 57 s on 16 vCPUs (AMD EPYC).", "HSE06+SOC single point with band energies (18 atoms, 48 k-points, bands at 2 k-points): 44 min on 8 vCPUs (Intel Xeon).", "r²SCAN single point (18 atoms, 20 k-points): 28 s on 4 vCPUs (Intel Xeon).", "r²SCAN single point (18 atoms, 180 k-points): 49 s on 16 vCPUs (Intel Xeon).", "r²SCAN single point with band energies (18 atoms, 120 k-points, bands at 99 k-points): 32 s on 16 vCPUs (AMD EPYC).", "Together these used 8.0 vCPU-hours."]}}